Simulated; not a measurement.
{"formula": "AcGaSe2", "space_group": "P2_1/m", "property": "effective masses", "method": {"name": "r²SCAN+rVV10 without spin–orbit coupling or phonons, as the bare bands' conductivity masses, averaged over each edge's carriers at 300 K", "program": "The DFT code and BoltzTraP2 26.3.1", "known_error": "In our tests against HSE06 with spin–orbit coupling, r²SCAN's mean masses were 8% off for the electrons of 12 semiconductors and 13% off for the holes of nine, which were mostly too light."}, "notes": ["A carrier's mass is the harmonic mean over directions.", "The distance to the next band is the least at one k-point, among the states within 0.1 eV of the edge.", "Coordinates of k are in the reciprocal axes of the conventional cell.", "The remaining notes are on the crystal's structure and ground state.", "The gap in r²SCAN+rVV10 is typically 20 to 30% too narrow, by our tests."], "caution": "Some of these results are doubtful; see the notes after them.", "structure": {"cell": {"a": 6.065, "b": 4.473, "c": 8.381, "beta": 110.16}, "sites": [["Ga", "2e", 0.2091, 0.25, 0.1852], ["Ac", "2e", 0.3507, 0.25, 0.7053], ["Se", "2e", 0.7752, 0.25, 0.0696], ["Se", "2e", 0.7923, 0.25, 0.5797]], "relaxed_in": "r²SCAN+rVV10", "starting_structure": "a calculated one from the Alexandria database"}, "values": {"electron_mass_mₑ": 0.48, "electron_masses_by_direction_mₑ": {"at 14° from the normal to the bc plane": 0.4, "at 14° from c": 0.43, "along b": 0.72}, "electron_density_of_states_mass_mₑ": 0.77, "effective_density_of_conduction_states_at_300_K_per_cm3": 1.7e+19, "conduction_bottom_at": "near k = (0.31, 0, −0.04)", "distance_to_the_next_conduction_band_eV": 0.24, "hole_mass_mₑ": 0.72, "hole_masses_by_direction_mₑ": {"at 2° from the normal to the ab plane": 0.55, "along b": 0.8, "at 2° from a": 0.91}, "hole_density_of_states_mass_mₑ": 2.4, "effective_density_of_valence_states_at_300_K_per_cm3": 9.3e+19, "valence_top_at": "near k = (0.49, 0.46, −0.48)", "distance_to_the_next_valence_band_eV": 0.0}, "ground_state": {"method": "r²SCAN+rVV10", "program": "dft", "energy_above_hull_meV_per_atom": 57, "magnetic_order": "none"}, "notes_on_the_results": {"notes": ["HSE06 puts the valence top near k = (0.27, 0, −0.52), so the holes' masses may differ from these."]}, "run_times": {"this_property": ["r²SCAN+rVV10 single point with band energies, 2 runs (8 atoms, 50 k-points): 28 s (bands at 72 k-points) and 34 s (bands at 2 k-points) on 4 vCPUs (Intel Xeon).", "r²SCAN+rVV10 single point with band energies, 4 runs (8 atoms, 50 k-points): from 19 s (bands at 320 k-points) to 28 s (bands at 246 k-points) on 16 vCPUs (Intel Xeon), summing to 94 s.", "BoltzTraP2, band interpolation and Boltzmann transport (8 atoms, 5 bands, 554 irreducible k-points): 6 s on 4 vCPUs (Intel Xeon).", "Together these used 30 vCPU-minutes."]}}